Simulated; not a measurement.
{"formula": "Ba2Zn3In5", "space_group": "Ibam", "property": "orbital make-up of the electronic states", "method": {"name": "r²SCAN, with Löwdin's projections of the states", "program": "our DFT code", "known_error": "In our tests on 61 crystals, our DFT code and VASP agreed within 0.05 eV on a centre and 1 point on a share nine times in ten, but another choice of orbitals often changes a share by 10 to 60% of itself, and typically moves a centre by 0.1 eV, or by 0.3 for an early metal's d and 0.7 for a metal's p."}, "notes": ["Our DFT code projects the states on free atoms' orbitals, made orthogonal by Löwdin's method, and our own script averages over energy, so counts and shares are approximate.", "A shell's centre is the mean energy of the middle 80% of its filled states, over all its element's atoms, and its marks are the means around their 10% and 90% points. Its count includes its share of the bonds, so a formally empty shell has one too.", "In our tests against measurement (in arXiv:1505.05245 and arXiv:2007.11150), r²SCAN put the d states of Zn and Cd 1.6 to 3.2 eV too high.", "Energies are from the Fermi level, and states are counted down to −17 eV. A shell may have gaps between its marks, so its centre is a mean and needn't be a level. Weight in a distant band can pull a mark far out, and the centre too.", "Densities of states are of both spins, and are converged to about 5%, except beside narrow peaks and in dips. Those at the Fermi level are averaged over about 0.1 eV, so beside a steep edge they take in its tail.", "The rest of the states lies in shells that aren't named, such as most elements' outer s, or in no orbital, as between the atoms. Most metals' empty p shells aren't projected on, so their neighbours' counts and shares take in part of that weight.", "The empty d shell of Ba is projected on for the shares, and not for the counts.", "The d shell of Ba is wide enough to take in part of the neighbours' states, so its weight at the Fermi level can be too high.", "These states are calculated without spin–orbit coupling, which would split Ba 5p and In 5p."], "structure": {"cell": {"a": 11.764, "b": 13.416, "c": 6.708}, "sites": [["Ba", "8j", 0.2464, 0.1269, 0], ["Zn", "4a", 0, 0, 0.25], ["Zn", "8j", 0.1355, 0.3787, 0], ["In", "4b", 0.5, 0, 0.25], ["In", "8g", 0, 0.2584, 0.25], ["In", "8j", 0.1336, 0.8825, 0]], "relaxed_in": "r²SCAN", "starting_structure": "a calculated one from the Alexandria database"}, "values": {"filled_shells": {"Ba 5p": {"electrons_per_atom": 6.0, "centre_eV": -13.7, "lower_mark_eV": -13.8, "upper_mark_eV": -13.3}, "Zn 3d": {"electrons_per_atom": 10.0, "centre_eV": -7.37, "lower_mark_eV": -7.6, "upper_mark_eV": -7.2}, "In 5s": {"electrons_per_atom": 1.4, "centre_eV": -5.39, "lower_mark_eV": -8.1, "upper_mark_eV": -1.9}, "In 5p": {"electrons_per_atom": 2.7, "centre_eV": -2.41, "lower_mark_eV": -7.0, "upper_mark_eV": -0.4}}, "states_at_the_fermi_level_per_eV_per_atom": 0.38, "mean_states_per_eV_per_atom_in_ranges_from_the_fermi_level": {"−1.5 to 0 eV": 0.53, "−0.3 to 0 eV": 0.42, "0 to 0.3 eV": 0.34, "0 to 1.5 eV": 0.28}, "shares_at_the_fermi_level_percent": {"In 5p": 55, "Ba 5d": 27, "In 5s": 6, "Zn 3d": 1, "the rest": 11}, "states_at_the_fermi_level_per_eV_per_atom_of_its_element": {"Ba 5d": 0.5, "Zn 3d": 0.01, "In 5s": 0.046, "In 5p": 0.42}}, "ground_state": {"method": "r²SCAN", "program": "our DFT code", "energy_above_hull_meV_per_atom": 24, "magnetic_order": "none"}, "notes_on_the_results": {"notes": ["Within 1.5 eV of the Fermi level the density of states, per eV and atom and averaged over about 0.1 eV, is highest (0.70) at −1.05 eV. It stays above half of that from −1.58 to +0.03 eV, which reaches beyond those 1.5 eV. Within 1.5 eV of the Fermi level it is lowest (0.18) at +1.10 eV."]}, "run_times": {"this_property": ["Our DFT code, r²SCAN single point with density of states, 2 runs (20 atoms, 6×6×6 k-mesh, 11×11×11 k-mesh for the density of states): 86 to 95 s each on 16 vCPUs (AMD EPYC).", "Of these, the runs added for the analysis of the shells (methods run: r²SCAN) used 23 vCPU-minutes.", "Of these, the runs added for the analysis of the Fermi level (methods run: r²SCAN) used 25 vCPU-minutes.", "A calculation may also rest on runs that weren't added for it."]}}